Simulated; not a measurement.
{"formula": "NiRh3", "space_group": "Pmmm", "property": "electric field gradients and quadrupole couplings", "method": {"name": "r²SCAN", "program": "our DFT code", "known_error": "In our tests on 74 crystals, none a known magnet or with a U, 83 quadrupole couplings lay typically 10% from the measured ones, but small ones can be far off, and in four salts with nearly degenerate d orbitals Fe's Mössbauer splittings were mostly 1.6 to 3 times too large."}, "notes": ["The gradients are for atoms at rest. Vzz is the tensor's principal value of largest size. A coupling is the size of eQVzz/h, for the isotope's tabulated quadrupole moment Q (Stone, IAEA, INDC(NDS)-0833, 2021). A site's number counts its element's sites in the structure's order.", "The gradient at Ni is less sure than the known error says. In our repeats of gradients over 0.3 × 10²¹ V/m² that passed our other checks, our DFT code's and VASP's sizes differed by over a quarter at 17 of 48 sites of Ni and 12 of 44 of Ir, against 4% of all others.", "The gradients are those of the magnetic state, whose order, uneven filling of the orbitals or slight distortion can give a site a gradient or an asymmetry that the structure's symmetry forbids. Where it makes a site's atoms differ, the largest is given. An NQR line leaves out the hyperfine field of that order, which would split it.", "The remaining notes are on the crystal's structure and ground state.", "r²SCAN can give a metal moments that are too large, or that the real one lacks, and can choose the wrong order."], "caution": "Some of these results are doubtful; see the notes after them.", "structure": {"cell": {"a": 2.666, "b": 3.715, "c": 5.28}, "sites": [["Ni", "1a", 0, 0, 0], ["Rh", "1c", 0, 0, 0.5], ["Rh", "2t", 0.5, 0.5, 0.2439]], "relaxed_in": "r²SCAN", "starting_structure": "a calculated one from the Alexandria database"}, "values": {"sites": {"Ni": {"Vzz_1e21_V_per_m2": -1.48, "asymmetry": 0.58, "Vzz_axis": "along b", "isotope": "61Ni", "quadrupole_coupling_size_MHz": 5.8, "highest_NQR_line_MHz": 3.05}, "Rh1": {"Vzz_1e21_V_per_m2": -2.02, "asymmetry": 0.67}, "Rh2": {"Vzz_1e21_V_per_m2": -0.97, "asymmetry": 0.1}}}, "ground_state": {"method": "r²SCAN", "program": "our DFT code", "energy_above_hull_meV_per_atom": 36, "magnetic_order": "ferromagnetic"}, "notes_on_the_results": {"notes": ["By Löwdin's projections, Ni's d orbitals hold 8.71 electrons, and dxy + dx²−y² − (dxz + dyz)/2 − dz² is −0.02, with z along the axis of Vzz. These counts move charge from anions to cations, so they compare only between sites with like neighbours, and to about 0.03 electron. A positive imbalance makes Vzz more positive, but uneven p orbitals, which aren't counted, often outweigh it.", "At Rh1 and Rh2, a coarser mesh of k-points may change the gradient by up to a quarter, or by 0.04 × 10²¹ V/m² where it is small.", "The remaining notes are on the crystal's structure and ground state.", "Another structure of this formula, one built by analogy with a form of NiIr₃, in space group I4/mmm, lies 19 meV per atom below the crystal."]}, "run_times": {"this_property": ["Our DFT code, r²SCAN single point with electric field gradients, 2 runs (4 atoms, spin-polarised): 75 s (7,260 k-points) and 4.0 min (18,900 k-points) on 16 vCPUs (Intel Xeon).", "Our DFT code, r²SCAN single point (4 atoms, 4,180 k-points, spin-polarised): 57 s on 16 vCPUs (Intel Xeon).", "Together these used 98 vCPU-minutes."]}}